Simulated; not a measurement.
{"formula": "Pd2AuF11", "space_group": "Ibam", "property": "spin–orbit splittings at the band edges", "method": {"name": "r²SCAN with spin–orbit coupling", "program": "dft", "known_error": "In our tests on 11 semiconductors with no atom heavier than tellurium, r²SCAN's split-off energies were typically 5% under the measured ones (in Carrier and Wei, arXiv:cond-mat/0403409), while its gaps are usually too narrow, and its spin splittings have had only one test against measurement (Sakano et al., arXiv:1205.3005)."}, "notes": ["The bands, and so the gap, were made self-consistent with spin–orbit coupling, with no atom moved.", "The crystal has an inversion, which with time reversal keeps every level twofold, so no band's spins are split."], "caution": "The crystal's structure or ground state is in some doubt; see the notes after the results.", "structure": {"cell": {"a": 7.833, "b": 10.412, "c": 10.62}, "sites": [["Pd", "8j", 0.2214, 0.4044, 0], ["Au", "4a", 0, 0, 0.25], ["F", "4d", 0.5, 0, 0], ["F", "8j", 0.0676, 0.826, 0], ["F", "16k", 0.1461, 0.3016, 0.1307], ["F", "16k", 0.1891, 0.0243, 0.1312]], "relaxed_in": "r²SCAN+rVV10", "starting_structure": "a calculated one from the Alexandria database"}, "values": {"r²SCAN_gap_without_the_coupling_eV": 0.93, "r²SCAN_gap_with_the_coupling_eV": 0.93, "valence_top_at": "Γ", "conduction_bottom_at": "Γ", "valence_spin_splitting_meV": 0, "valence_spin_splitting_coefficient_α_eV_Å": 0, "conduction_spin_splitting_meV": 0, "conduction_spin_splitting_coefficient_α_eV_Å": 0}, "ground_state": {"method": "r²SCAN+rVV10", "program": "dft", "energy_above_hull_meV_per_atom": 84, "magnetic_order": "none"}, "notes_on_the_results": {"notes": ["Without the coupling, neither edge is a threefold level that lies clear of the other bands, so no split-off energy is given.", "The remaining notes are on the crystal's structure and ground state.", "In our tests on compounds of Rh, Ir, Pd, Pt or Au with oxygen or a halogen, so narrow a gap in r²SCAN+rVV10 was typically 45 to 65% narrower than HSE06's, which may itself be too wide."]}, "run_times": {"this_property": ["r²SCAN single point (28 atoms, 3×3×3 k-mesh): 19 s on 4 vCPUs (Intel Xeon).", "r²SCAN single point (28 atoms, 96 k-points): 23 s on 16 vCPUs (Intel Xeon).", "r²SCAN single point with band energies, 2 runs (28 atoms, 72 k-points): 17 s (bands at 4 k-points) and 19 s (bands at 51 k-points) on 16 vCPUs (Intel Xeon).", "r²SCAN+SOC single point with band energies (28 atoms, 32 k-points, with a search for the band edges over many further k-points): 52 s on 16 vCPUs (Intel Xeon).", "Together these used 31 vCPU-minutes."]}}